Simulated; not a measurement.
{"formula": "NdN", "space_group": "Fm-3m", "property": "band gap", "method": {"name": "HSE06, without phonons or spin–orbit coupling", "program": "our DFT code", "known_error": "In our tests on six semiconductors with 4f electrons in the core, HSE06's gap was narrower than the measured one, mostly an edge of absorption, by 0.35 eV on average and by up to 0.6."}, "notes": ["Real 4f levels can lie within the gap, and absorb light below it.", "The remaining notes are on the crystal's structure and ground state.", "Nd is calculated as trivalent, with its 4f electrons held in the core, so their moment and levels are left out. Its PAW file is pslibrary's, regenerated with an added f projector that was set by agreement with VASP."], "values": {"band_gap_eV": 0.58, "gap_type": "indirect", "valence_top_at": "Γ", "conduction_bottom_at": "X", "least_direct_gap_eV": 0.71, "least_direct_gap_at": "X"}, "structure": {"cell": {"a": 5.156}, "sites": [["Nd", "4a", 0, 0, 0], ["N", "4b", 0.5, 0.5, 0.5]], "relaxed_in": "r²SCAN", "starting_structure": "a measured one from the Crystallography Open Database"}, "ground_state": {"method": "r²SCAN", "program": "our DFT code", "energy_above_hull_meV_per_atom": 0, "band_gap_eV": 0.12, "magnetic_order_without_4f_moments": "none"}, "run_times": {"this_property": ["Our DFT code, HSE06 single point with band energies, 2 runs (2 atoms, 432 k-points): 11 s (bands at 1 k-point) and 25 s (bands at 4 k-points) on 16 vCPUs (AMD EPYC)."]}}